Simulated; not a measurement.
{"formula": "InSbS3", "space_group": "Pnma", "property": "refractive index and optical absorption", "method": {"name": "r²SCAN+rVV10 by independent particles, moved to HSE06's gap, without excitons, local fields, phonons or spin–orbit coupling", "program": "dft", "known_error": "In our tests on 54 crystals with direct gaps over 1.2 eV, it missed the refractive index measured below the gap by 3% on average, while Abbe numbers were about a quarter too high, and absorption near the edge was often only half the measured."}, "notes": ["Local fields would lower the index and the absorption most for light polarised perpendicular to its chains. If p, d or f levels of Sb form a band edge, spin–orbit coupling mixes them, which can brighten a weak or forbidden transition, though not one that parity forbids, and can shrink the spread between polarisations.", "The onsets share the error of HSE06's gap. In our tests on 150 semiconductors to which it gave 1 to 4 eV, HSE06 missed the measured gap by 0.3 eV on average, and was up to about 1 eV too narrow in ionic ones.", "The remaining notes are on the crystal's structure and ground state.", "The gap in r²SCAN+rVV10 is typically 20 to 30% too narrow, by our tests."], "caution": "The crystal's structure or ground state is in some doubt; see the notes after the results.", "structure": {"cell": {"a": 9.325, "b": 3.824, "c": 13.277}, "sites": [["In", "4c", 0.1526, 0.25, 0.0438], ["Sb", "4c", 0.0268, 0.25, 0.6505], ["S", "4c", 0.001, 0.25, 0.8833], ["S", "4c", 0.1587, 0.25, 0.484], ["S", "4c", 0.3095, 0.25, 0.2082]], "relaxed_in": "r²SCAN+rVV10", "starting_structure": "a calculated one from the Materials Project"}, "values": {"refractive_index_at_long_wavelengths": 2.92, "electronic_permittivity": 8.52, "refractive_index_at_589_nm": 3.28, "refractive_index_at_589_nm_by_polarisation": {"along a": 3.15, "along b": 3.3, "along c": 3.4}, "birefringence_at_long_wavelengths": 0.183, "birefringence_at_589_nm": 0.247, "abbe_number": null, "onset_of_direct_absorption_at_1_per_μm_eV": 2.29, "onset_above_band_gap_eV": 0.16, "onset_of_direct_absorption_at_10_per_μm_eV": 2.95, "direct_absorption_at_589_nm_per_μm": 0, "efficiency_of_an_ideal_solar_cell_0.5_μm_thick_by_direct_absorption_percent": 14.9}, "ground_state": {"method": "r²SCAN+rVV10", "program": "dft", "energy_above_hull_meV_per_atom": 0, "magnetic_order": "none"}, "notes_on_the_results": {"notes": ["Every transition is moved up by 0.47 eV, which makes the least direct gap 2.28 eV, as in HSE06. The band gap in HSE06 is 2.13 eV, and without phonons nothing is absorbed between the two.", "The transition across r²SCAN+rVV10's least direct gap, at Γ, is forbidden or nearly so: its Kane energy 2|p|²/m is under 0.01 eV. The first transition at that point whose mean Kane energy is 1 eV or more lies 0.67 eV higher.", "Some polarisation reaches 1 per μm at 2.28 eV, and at 2.54 eV all of them do, a spread of 0.26 eV. By axis, it is first reached at 2.28 eV along a, 2.54 eV along b and 2.29 eV along c.", "Up to 9 eV, the mean ε₂, smoothed, has peaks of 15 at 4.6 eV and 6.9 at 7.2 eV.", "The mean index rises by 0.3739 from 656 to 486 nm, for an Abbe number of 6.1, which doesn't count, since the crystal absorbs at or near those wavelengths.", "Sunlight (AM1.5G) offers 11.8 mA/cm² above the band gap of 2.13 eV, of which a film 500 nm thick on a mirror, with no reflection at its front, absorbs 8.9. With only the radiative loss of a perfect absorber with that gap, a film's efficiency would be 14.9%.", "The remaining notes are on the crystal's structure and ground state.", "Learned potentials relaxed some other structures of this formula and put them higher, and DFT didn't calculate them, so one may still be lower."]}, "run_times": {"this_property": ["HSE06 single point with band energies (20 atoms, 24 k-points, bands at 3 k-points): 4.6 min on 16 vCPUs (AMD EPYC).", "r²SCAN+rVV10 single point with independent-particle optics, 2 runs (20 atoms, 48 k-points): 59 s (1 k-point for the optics, 35 empty bands) and 16 min (88 empty bands) on 4 vCPUs.", "Together these used 2.3 vCPU-hours."]}}